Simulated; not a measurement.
{"formula": "LiEu3(SO4)4", "space_group": "Pm", "property": "relaxed structure and formation energy", "method": {"name": "r²SCAN", "program": "dft", "known_error": "On oxides and halides in our tests, it missed measured formation enthalpies by 0.07 eV per atom and volumes by 1% on average. Its competing phases and elements may have used any of our builds. Put on one zero, their energies agreed within 0.13 meV per atom in nine of ten, but about one magnetic run in fifty ended in another state."}, "notes": ["The hull is built from a list of measured and predicted phases of these elements, in the same method. Most of those were relaxed by a learned potential and then loosely by DFT, which in a few left the potential's cell as it was.", "The states at the Fermi level are averaged over about 0.1 eV.", "A label such as Eu1 counts that element's sites, in the structure's order.", "Our list of phases has no other structure of this formula, so none was compared.", "r²SCAN puts Eu's filled 4f levels too high, which narrows the gap of a compound of divalent Eu or closes it, and its volume can be 5% too small.", "Without a U, r²SCAN can turn an insulating oxide or halide with moments into a metal.", "r²SCAN can choose the wrong magnetic order in a metal."], "caution": "Some of these results are doubtful; see the notes after them.", "values": {"formation_energy_eV_per_atom": -2.263, "energy_above_hull_meV_per_atom": 0, "cohesive_energy_eV_per_atom": 4.99, "band_gap_eV": 0.0, "states_at_fermi_level_per_eV_per_atom": 0.63, "unenhanced_sommerfeld_coefficient_mJ_per_K2_per_mol_of_atoms": 1.49, "density_g_per_cm3": 4.75, "volume_Å3_per_atom": 12.33, "magnetic_order": "ferrimagnetic", "kind_of_order_is_decided_in_this_method": false, "net_moment_μB_per_formula_unit": 6.67, "dimensions_of_bonding": 3, "is_polar": true, "nearest_neighbours_Å": {"S–O": 1.45, "Li–O": 2.02, "Eu–O": 2.4}, "neighbours": {"Li": "4 O (2 at 2.02, 1 at 2.07 and 1 at 2.32 Å) [LiO₄, all to one side, with angles of 85, 86, 94 and 167°]", "Eu1 and Eu3": "10 O at 2.40 to 2.96 Å [2 more O at 3.23 to 3.30 Å]", "Eu2": "10 O at 2.44 to 2.92 Å [2 more O at 3.36 Å]", "S1, S2, S3 and S4": "4 O at 1.45 to 1.50 Å", "O1 and O9": "1 S at 1.48 to 1.50 Å, 1 Li at 2.02 to 2.07 Å and 2 Eu at 2.66 to 2.92 Å", "O2, O5, O7 and O8": "1 S at 1.45 to 1.47 Å and 1 Eu at 2.40 to 2.53 Å", "O3": "1 S at 1.45 Å and 1 Li at 2.32 Å", "O4 and O6": "1 S at 1.49 to 1.50 Å and 3 Eu (1 at 2.56 to 2.57 and 2 at 2.95 to 2.96 Å)", "O10": "1 S at 1.50 Å and 3 Eu (1 at 2.61, 1 at 2.76 and 1 at 2.86 Å)", "O11 and O12": "1 S at 1.48 Å and 2 Eu at 2.53 to 2.70 Å"}, "shortest_distances_of_other_pairs_Å": {"Eu–S": 3.3, "Li–Eu": 3.55}, "lowest_mixture_of_other_formulas": [{"formula": "EuSO4", "space_group": "Pnma", "share_of_atoms": 0.5, "formation_energy_eV_per_atom": -2.354, "structure_is_from": "the Materials Project"}, {"formula": "Eu2(SO4)3", "space_group": "C2/c", "share_of_atoms": 0.354, "formation_energy_eV_per_atom": -2.111, "structure_is_by_analogy": true}, {"formula": "Li2SO4", "space_group": "P2_1/c", "share_of_atoms": 0.146, "formation_energy_eV_per_atom": -2.043, "structure_is_from": "the Materials Project"}], "energy_above_that_mixture_meV_per_atom": -40}, "structure": {"cell": {"a": 6.749, "b": 5.349, "c": 8.196, "beta": 90.98}, "sites": [["Li", "1a", -0.0204, 0, 0.0107], ["Eu", "1a", 0.0777, 0, 0.5866], ["Eu", "1b", 0.3943, 0.5, 0.9697], ["Eu", "1b", 0.5886, 0.5, 0.4563], ["S", "1a", 0.4167, 0, 0.2153], ["S", "1a", 0.5653, 0, 0.7237], ["S", "1b", 0.0553, 0.5, 0.3441], ["S", "1b", 0.9193, 0.5, 0.8394], ["O", "1a", 0.278, 0, 0.0736], ["O", "1a", 0.3177, 0, 0.3735], ["O", "1a", 0.6728, 0, 0.8784], ["O", "1a", 0.6981, 0, 0.5809], ["O", "1b", 0.1475, 0.5, 0.1843], ["O", "1b", 0.2096, 0.5, 0.4772], ["O", "1b", 0.7687, 0.5, 0.9638], ["O", "1b", 0.8338, 0.5, 0.6734], ["O", "2c", 0.0517, 0.2763, 0.8555], ["O", "2c", 0.4343, 0.2254, 0.709], ["O", "2c", 0.5392, 0.2298, 0.2057], ["O", "2c", 0.9282, 0.2763, 0.3648]], "relaxed_in": "r²SCAN", "before_relaxation": {"source": "a guess, made by putting other elements into another crystal's structure, and relaxing or resizing it with learned potentials", "space_group": "Pm", "cell": {"a": 6.81, "b": 5.398, "c": 8.284, "beta": 90.68}, "sites": [["Li", "1a", 0, 0, 0], ["Eu", "1a", 0.0742, 0, 0.5855], ["Eu", "1b", 0.3988, 0.5, 0.9737], ["Eu", "1b", 0.5971, 0.5, 0.4589], ["S", "1a", 0.4108, 0, 0.2189], ["S", "1a", 0.5655, 0, 0.7228], ["S", "1b", 0.0615, 0.5, 0.3474], ["S", "1b", 0.9193, 0.5, 0.8382], ["O", "1a", 0.2799, 0, 0.0759], ["O", "1a", 0.3051, 0, 0.372], ["O", "1a", 0.6714, 0, 0.8751], ["O", "1a", 0.6973, 0, 0.5814], ["O", "1b", 0.1439, 0.5, 0.1855], ["O", "1b", 0.2197, 0.5, 0.4724], ["O", "1b", 0.7673, 0.5, 0.9579], ["O", "1b", 0.8397, 0.5, 0.6734], ["O", "2c", 0.0508, 0.2787, 0.8548], ["O", "2c", 0.4365, 0.2241, 0.7087], ["O", "2c", 0.5319, 0.228, 0.2128], ["O", "2c", 0.9348, 0.28, 0.3724]]}}, "notes_on_the_results": {"notes": ["DFT reaches this structure both by itself and after a learned potential has taken the relaxation's first steps. No distortion of lower symmetry was looked for, except any that an order of spins or orbitals brings, so the crystal may be unstable against one.", "Through its 4 O, Li shares edges with 3 Eu, and corners with 4 S. Through its 10 O, Eu1 shares edges with 1 Li, 6 Eu and 3 S, and corners with 2 Eu and 4 S. Through its 10 O, Eu2 shares edges with 2 Li, 4 Eu and 3 S, and corners with 2 Eu and 4 S. Through its 10 O, Eu3 shares edges with 6 Eu and 3 S, and corners with 2 Eu and 4 S. Through its 4 O, each S shares edges with 1 to 3 Eu, and corners with 0 to 2 Li and 2 to 4 Eu.", "The formation energy is relative to bcc Li, distorted bcc Eu (antiferromagnetic in r²SCAN), orthorhombic S₈ and O₂ molecules.", "The magnetic order is undecided, since the lowest states are too close to rank with confidence.", "Any gap is under 0.05 eV. Its Fermi level lies less than 0.1 eV below a gap of about 3.8 eV, with 1 hole between them for every 24 atoms. A functional without exact exchange, or a high symmetry, can spread out a carrier that the real crystal traps."]}, "run_times": {"relaxation_and_ground_state": ["The learned potential PET-OMat, first guess at the structure, which DFT may not use (24 atoms): 12 s on 4 vCPUs (AMD EPYC).", "r²SCAN single point (24 atoms, 36 k-points, spin-polarised): 1.9 min on 16 vCPUs (AMD EPYC).", "r²SCAN relaxation, with its SCF unconverged (24 atoms, 120 k-points, spin-polarised): 2.7 min on 16 vCPUs (AMD EPYC).", "r²SCAN relaxation (24 atoms, 120 k-points, spin-polarised, 11 steps): 25 min on 32 vCPUs (Intel Xeon).", "r²SCAN single point, 33 runs (spin-polarised): from 11 s (24 atoms, 90 k-points, light settings) to 2.6 min (48 atoms, 160 k-points) on 16 vCPUs, summing to 18 min.", "r²SCAN relaxation (24 atoms, 48 k-points, spin-polarised, 5 steps): 19 s on 16 vCPUs (AMD EPYC).", "r²SCAN single point with band energies, 2 runs (24 atoms, 320 k-points, spin-polarised): 68 s (bands at 39 k-points) and 2.5 min (bands at 227 k-points) on 16 vCPUs.", "Together these used 20 vCPU-hours."]}}